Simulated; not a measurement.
{"formula": "FePt12Al3", "space_group": "P4/mmm", "property": "magnetic moments under pressure", "method": {"name": "r²SCAN, from cells of slightly less and more volume with the shape and atoms relaxed, at 0 K", "program": "dft", "known_error": "In our tests of r²SCAN on three strongly magnetic metals, the net moment's fall with pressure was within 12% of the measured one in two of them, but three times too small in YFe₂, and in 29 crystals whose d ln m/d ln V was 1 or more, another meta-GGA found no magnetic order in half, and typically differed by a factor of two in the rest."}, "notes": ["The values leave out spin–orbit coupling.", "The remaining notes are on the crystal's structure and ground state.", "r²SCAN puts the magnetic metals Cr, Fe and Co too low in energy beside many of their compounds, so one that has been made can seem unstable, most of all where that element is among its competing phases.", "r²SCAN can give a metal moments that are too large, or that the real one lacks, and can choose the wrong order."], "values": {"log_moment_slope_with_log_volume": 0.25, "hydrostatic_bulk_modulus_GPa": 248}, "structure": {"cell": {"a": 3.888, "c": 15.554}, "sites": [["Fe", "1a", 0, 0, 0], ["Pt", "1c", 0.5, 0.5, 0], ["Pt", "1d", 0.5, 0.5, 0.5], ["Pt", "2h", 0.5, 0.5, 0.25], ["Pt", "4i", 0, 0.5, 0.1249], ["Pt", "4i", 0, 0.5, 0.3749], ["Al", "1b", 0, 0, 0.5], ["Al", "2g", 0, 0, 0.2506]], "relaxed_in": "r²SCAN", "starting_structure": "a calculated one from the Alexandria database"}, "ground_state": {"method": "r²SCAN", "program": "dft", "energy_above_hull_meV_per_atom": 12, "magnetic_order": "antiferromagnetic"}, "notes_on_the_results": {"notes": ["With 2% less and more volume (steps of 0.02 in ln V), and the shape and atoms relaxed, in the same magnetic order, the pressure changes by +5.22 and −4.72 GPa, which is a bulk modulus of 248 GPa. Each 1% of volume changes a by 0.33% and c by 0.33%.", "The integral of the spin density's size, which is 0.27 μB per atom, changes by −0.50% when squeezed and by +0.48% when stretched, so d ln m/d ln V is 0.25."]}, "run_times": {"this_property": ["r²SCAN relaxation in a fixed cell, 6 runs (32 atoms, 200 k-points, spin-polarised): from 75 s (1 step) to 4.5 min (3 steps) on 16 vCPUs, summing to 18 min."]}}